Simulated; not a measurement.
{"formula": "LiSmCu2P2", "space_group": "P-3m1", "property": "band gap", "method": {"name": "HSE06, without phonons or spin–orbit coupling", "program": "our DFT code", "known_error": "In our tests HSE06 closed several narrow gaps, of up to 0.3 eV, and an optical one of 0.75 eV. A zero can also be false where the real crystal has a lower symmetry."}, "notes": ["The remaining notes are on the crystal's structure and ground state.", "Sm is calculated as trivalent, with its 4f electrons held in the core, so their moment and levels are left out. Its PAW file is pslibrary's, regenerated with an added f projector that was set by agreement with VASP."], "values": {"band_gap_eV": 0.0}, "structure": {"cell": {"a": 3.991, "c": 6.677}, "sites": [["Li", "1a", 0, 0, 0], ["Sm", "1b", 0, 0, 0.5], ["Cu", "2d", "1/3", "2/3", 0.1643], ["P", "2d", "1/3", "2/3", 0.769]], "relaxed_in": "r²SCAN", "starting_structure": "a calculated one from the Materials Project"}, "ground_state": {"method": "r²SCAN", "program": "our DFT code", "energy_above_hull_meV_per_atom": 0, "band_gap_eV": 0.0, "magnetic_order_without_4f_moments": "none"}, "run_times": {"this_property": ["Our DFT code, HSE06 single point with band energies (6 atoms, 196 k-points, bands at 2 k-points): 33 s on 16 vCPUs (AMD EPYC)."]}}